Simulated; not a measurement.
{"formula": "Nb2PtS6", "space_group": "C2/m", "property": "optical response and colour of a metal", "method": {"name": "r²SCAN+rVV10", "program": "dft", "known_error": "In our tests on 21 metals, its reflectance near 633 nm missed the measured one by 4 percentage points in the median, but by 19 to 28 in copper, TiN and AuAl₂, and in an earlier test by 38 in VN."}, "notes": ["The spectrum is that of independent particles, without local fields or spin–orbit coupling. The free electrons' damping isn't calculated, but taken as 0.1 eV. The transitions between bands are smeared by 0.1 eV, and their lifetimes, which would smooth peaks and dips, are left out.", "A reflectance is a flat surface's at normal incidence, and the colour is that of its mirror reflection in daylight. They and ε are means over polarisations. The film is free-standing and has that mean ε, and the sunlight is AM1.5G. The sphere is far smaller than the wavelength, and a value for a range is a mean over photon energy.", "Local fields would change ε most for light polarised perpendicular to its layers.", "The lowest plasmon is taken as the first energy at which ε₁ rises through zero with an ε₂ under 2, or under 5 if that zero is sharp. The strongest peak of energy loss can lie far higher. Over 8 eV ε₁ often grazes zero, so the plasmon can be many eV wide, and another zero could have counted. Its energy hasn't been tested against measurement."], "structure": {"cell": {"a": 11.921, "b": 3.279, "c": 9.964, "beta": 116.04}, "sites": [["Pt", "2a", 0, 0, 0], ["Nb", "4i", 0.317, 0, 0.7083], ["S", "4i", 0.0103, 0, 0.2397], ["S", "4i", 0.2171, 0, 0.1261], ["S", "4i", 0.3392, 0, 0.4587]], "relaxed_in": "r²SCAN+rVV10", "starting_structure": "a calculated one from the Open Quantum Materials Database"}, "values": {"unscreened_plasma_energy_of_free_electrons_eV": 2.21, "least_unscreened_plasma_energy_over_polarisations_eV": 0.21, "polarisation_of_plasmon_and_onset": "in the direction in which the crystal conducts best", "lowest_plasmon_eV": 21.95, "interband_onset_eV": null, "reflectance_percent": {"450 nm": 34, "550 nm": 34, "633 nm": 33, "650 nm": 32}, "permittivity_at_633_nm": {"ε1": 12, "ε2": 5.3}, "interband_ε2": {"0.5 eV": 3.5, "0.75 eV": 3.5, "1 eV": 2.1, "1.25 eV": 2.6, "1.5 eV": 4.4, "2 eV": 5.5, "3 eV": 8.1, "5 eV": 12}, "colour_CIELAB": {"L*": 65, "a*": -1, "b*": 0, "C*": 1}, "sunlight_absorbed_by_an_opaque_piece_percent": 66, "daylight_through_a_10_nm_film_percent": 45, "width_of_hyperbolic_range_eV": 0.63, "absorption_of_a_small_sphere_in_water_um2_per_um3": {"400 to 700 nm": 6.9, "700 to 1350 nm": 4.6}, "mean_interband_ε2_from_800_to_2500_nm": 3.1}, "ground_state": {"method": "r²SCAN+rVV10", "program": "dft", "energy_above_hull_meV_per_atom": 1, "magnetic_order": "none"}, "notes_on_the_results": {"notes": ["The free electrons' plasma energy is 2.21 eV (3.6 along b, 1.2 at 36° from c and 0.2 at 10° from a). The plasmon is given for light polarised in the direction in which the crystal conducts best. That polarisation's ε₁ first rises through zero at 1.17 eV, but with an ε₂ of 3.7 that is too damped to count as a plasmon. With such a loss a zero counts only if its width is under a fifth of its energy, and this one's width is 0.33 eV. The lowest zero that is sharp, or has little loss, is the plasmon at 21.95 eV.", "Up to 8 eV, the mean ε₂ of the transitions between bands has a local peak of 13 at 4.6 eV. For light polarised in the direction in which the crystal conducts best, the ε₂ of the transitions between bands is already over 1 at 0.3 eV, the lowest energy that is looked at, so no onset is given. A clear window, in which it stays under 1 just above the plasmon, is looked for only where the plasmon lies under 5 eV.", "At 633 nm, depending on the polarisation, the reflectance runs from 30 to 39%, a contrast of 9 points.", "Between 0.5 and 5 eV, a small sphere of it in water absorbs with its most prominent peak at 1.08 eV, where its cross-section for each volume is 8.2 μm² per μm³ and ε is −2.1 + 4.4i for the polarisation that absorbs most. By 5 eV that cross-section has risen further, to 33. The sphere's plasmon needs ε₁ near −3.5 and a small ε₂.", "From 0.3 eV, the lowest energy that is looked at, to 0.93 eV the crystal is hyperbolic: ε₁ is negative for one polarisation and positive for another, and in both larger in size than ε₂. The loss matters least at 0.40 eV, where ε is −63 + 28i along b and 9.6 + 0.82i at 12° from a. Its upper end is set by the negative ε₁, and just beyond it ε is −6.4 + 6.4i along b."]}, "run_times": {"this_property": ["r²SCAN+rVV10 single point with independent-particle optics (9 atoms, 400 k-points, 107 bands, k·p interpolation between the k-points): 34 s on 16 vCPUs (AMD EPYC)."]}}